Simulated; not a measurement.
{"formula": "BaSr2TiO5", "space_group": "Immm", "property": "lattice thermal conductivity", "of": {"temperature_K": 300}, "method": {"name": "the phonons' Boltzmann equation with three-phonon, four-phonon and isotope scattering, and wave-like tunnelling between branches, on forces from r²SCAN", "program": "The DFT code, phono3py 4.13 and FourPhonon 1.3, with our own scripts for the force constants", "known_error": "In our test of r²SCAN near 300 K on 44 crystals that are bonded in three dimensions, it lay typically 13% above single crystals' measured values and 50% above polycrystals', and one in ten was off by a factor of 2."}, "notes": ["The crystal is taken as perfectly ordered, and any mixing of its elements on one kind of site, as in a solid solution, would usually lower the conductivity, and greatly if their masses differ widely.", "The conductivity is a mean over directions, for the perfect lattice as it is at 0 K, whether or not that survives to this temperature.", "The force constants were fitted to the forces in 132 randomly displaced supercells, with Born charges found by perturbation theory with r²SCAN.", "The strongest bonds set the cubic forces' share, which says little of a loosely held atom.", "The carriers' medians are weighted by the heat that each mode carries, and that of the free path needn't be the product of the other two. These medians follow whichever modes still carry the heat, so more scattering can raise them.", "Branches are counted from the lowest at each wavevector.", "The phonons' mesh has 1,170 wavevectors, and a listed mode's share of the heat is that of all its equivalent wavevectors together. The modes nearest Γ also stand for the longer waves that the mesh misses, so their shares, and those of the lowest frequencies, depend on the mesh.", "Tunnelling between branches is in the conductivity, and is left out of the shares of the heat and of the medians.", "Wavevectors q are in the reciprocal axes of the conventional cell.", "The remaining notes are on the crystal's structure and ground state.", "In a wide-gap oxide of Ti, V, Nb, Ta, Mo or W, the gap in r²SCAN is typically 0 to 15% below the measured edge of absorption, by our tests."], "structure": {"cell": {"a": 3.878, "b": 5.987, "c": 11.74}, "sites": [["Ba", "2a", 0, 0, 0], ["Sr", "4j", 0.5, 0, 0.2863], ["Ti", "2c", 0.5, 0.5, 0], ["O", "2d", 0.5, 0, 0.5], ["O", "8l", 0, 0.2309, 0.376]], "relaxed_in": "r²SCAN", "starting_structure": "a calculated one from the Alexandria database"}, "values": {"conductivity_W_per_m_K": 3.4, "conductivity_by_axis_W_per_m_K": {"a": 4.7, "b": 3.0, "c": 2.5}, "isotopically_pure_conductivity_W_per_m_K": 3.4, "conductivity_in_100_nm_grains_W_per_m_K": 2.8, "conductivity_by_axis_within_one_100_nm_grain_W_per_m_K": {"a": 4.1, "b": 2.5, "c": 1.7}, "frequency_below_which_heat_is_carried_in_100_nm_grains_cm-1": {"50%": 105, "90%": 341}, "percent_of_heat_by_the_lowest_three_branches_in_100_nm_grains": 41, "lattice_thermal_diffusivity_mm2_per_s": 1.5, "isochoric_heat_capacity_MJ_per_m3_K": 2.3, "heat_carriers": {"median_free_path_nm": 7.2, "median_speed_km_per_s": 2.7, "median_lifetime_ps": 2.9, "percent_of_heat_capacity_that_carries_half_the_heat": 2.7}, "frequency_below_which_heat_is_carried_cm-1": {"50%": 80, "90%": 320}, "percent_of_heat_by_frequency_cm-1": {"0 to 50": 31, "50 to 100": 26, "100 to 150": 14, "150 to 200": 8, "200 to 250": 5, "250 to 300": 5, "300 to 350": 4, "350 to 400": 2, "400 to 450": 1, "over 450": 4}, "percent_of_heat_by_branch": {"1": 10, "2": 24, "3": 17, "4": 6, "5": 5, "6": 7, "7 to 27": 31}, "modes_that_carry_the_most_heat": [{"branch": 3, "at": "q = (0, 0, 1/5)", "equivalent_wavevectors": 2, "frequency_cm-1": 37, "speed_km_per_s": 6.2, "lifetime_ps": 38, "percent_of_heat": 4.2}, {"branch": 2, "at": "q = (0, 0, 1/5)", "equivalent_wavevectors": 2, "frequency_cm-1": 19, "speed_km_per_s": 3.2, "lifetime_ps": 85, "percent_of_heat": 2.5}, {"branch": 2, "at": "q = (1/13, 0, 0)", "equivalent_wavevectors": 2, "frequency_cm-1": 23, "speed_km_per_s": 3.5, "lifetime_ps": 43, "percent_of_heat": 1.9}, {"branch": 2, "at": "q = (0, 1/9, 1/5)", "equivalent_wavevectors": 4, "frequency_cm-1": 32, "speed_km_per_s": 3.6, "lifetime_ps": 26, "percent_of_heat": 1.8}, {"branch": 3, "at": "q = (0, 1/9, 1/5)", "equivalent_wavevectors": 4, "frequency_cm-1": 50, "speed_km_per_s": 5.6, "lifetime_ps": 11, "percent_of_heat": 1.8}, {"branch": 3, "at": "q = (1/13, 0, 1/5)", "equivalent_wavevectors": 4, "frequency_cm-1": 52, "speed_km_per_s": 5.1, "lifetime_ps": 12, "percent_of_heat": 1.7}, {"branch": 3, "at": "q = (0, 1/9, 0)", "equivalent_wavevectors": 2, "frequency_cm-1": 39, "speed_km_per_s": 6.2, "lifetime_ps": 13, "percent_of_heat": 1.6}, {"branch": 2, "at": "q = (1/13, 0, 1/5)", "equivalent_wavevectors": 4, "frequency_cm-1": 32, "speed_km_per_s": 3.4, "lifetime_ps": 23, "percent_of_heat": 1.4}], "heat_capacity_weighted_anharmonic_linewidth_percent_of_frequency": 3.7, "cubic_forces_at_classical_thermal_displacements_percent_of_harmonic": 13, "four_phonon_percent_of_heat_carrying_phonons_scattering": 11, "tunnelling_percent_of_conductivity": 10}, "ground_state": {"method": "r²SCAN", "program": "dft", "energy_above_hull_meV_per_atom": 29, "magnetic_order": "none"}, "notes_on_the_results": {"notes": ["The conductivity would be 12% higher without four-phonon scattering, and 2% lower in the relaxation-time approximation.", "Our own correction for the longest sound waves, which phono3py's mesh samples poorly, gives 9% of the conductivity.", "The grains' walls are taken to scatter every phonon. The conductivity in grains includes 0.35 W/(m K) of tunnelling, which was calculated again with the walls' scattering added to the modes' widths. The values by axis within one grain include tunnelling.", "Tunnelling isn't calculated again for the mean values without four-phonon scattering and with one isotope of each element, but is held at 0.35 W/(m K).", "By the fitted force constants, the lowest optical mode at Γ is 59 cm⁻¹, moving the atoms mostly along a, with 68% of its kinetic energy on Ba, 20% on Sr and 10% on O; and the lowest mode of the waves that double the cell, at the zone-boundary point q = (0, 0, 1), is 44 cm⁻¹, moving the atoms mostly along b, with 82% of its kinetic energy on Ba and 16% on Ti. A mode can be low because its atoms are heavy, so these shares needn't show which atom is held most loosely.", "A separate calculation of its harmonic spectrum, by frozen waves, found no imaginary mode at its own wavevectors."]}, "run_times": {"this_property": ["Drawing of randomly displaced supercells: 1 s on 4 vCPUs (AMD EPYC).", "r²SCAN single point, 134 runs: from 9 s (45 atoms, 2 k-points) to 25 s (45 atoms, 2×2×2 k-mesh) on 4 vCPUs (AMD EPYC), summing to 35 min.", "r²SCAN single point, 2 runs (45 atoms, 9 k-points): 10 to 13 s each on 16 vCPUs (AMD EPYC).", "r²SCAN DFPT permittivity and Born charges with their ground state (9 atoms, 64 k-points, further k-points of its own for the field's response): 27 s on 4 vCPUs (AMD EPYC).", "phono3py and FourPhonon, phonon Boltzmann transport with three-phonon scattering and randomly sampled four-phonon processes, after a fit of force constants to given forces (9 atoms, 1,170 three-phonon q-points): 4.5 min on 16 vCPUs (AMD EPYC).", "Together these used 3.7 vCPU-hours."]}}